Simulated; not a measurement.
{"formula": "Ca3(BO3)2", "space_group": "R-3c", "property": "point defect", "of": {"defect": "Cl on O's site"}, "method": {"name": "HSE06 supercell at one k-point, with the atoms held where r²SCAN left them after a search in PBEsol, and corrected for its size", "program": "VASP 6.6.1, with our DFT code for the band gap and the permittivities, and pydefect 0.10.1 for the correction"}, "notes": ["Charges from +1 to −1 were calculated, in a supercell of 88 atoms whose images lie 10.7 Å apart. There, at one mean-value k-point, away from Γ, VASP relaxed ten defect structures with PBEsol, and then, with r²SCAN, the best at each charge that the defect held. A relaxation stops, often at its first step in the second functional, once it is predicted to gain under 4 meV more in the first or 8 meV in the second, and that gain is counted. One that runs out of steps may have up to 50 meV left. The size correction (after Kumagai and Oba) uses a static permittivity of 9.1 to 12.4 by axis.", "Only the nearest neighbours are listed, so longer bonds may be left out.", "The remaining notes are on the crystal's structure and ground state.", "The gap in r²SCAN is typically 20 to 30% too narrow, by our tests."], "caution": "Some of these results are doubtful; see the notes after them.", "values": {"host_band_gap_eV": 6.75, "stable_charges": [1, -1], "transition_levels": [{"charges": "+1/-1", "above_valence_band_eV": 4.56, "below_conduction_band_eV": 2.19}]}, "structure": {"cell": {"a": 8.624, "c": 11.773}, "sites": [["Ca", "18e", 0.3586, 0, 0.25], ["B", "12c", 0, 0, 0.1174], ["O", "36f", 0.0129, 0.1663, 0.385]], "relaxed_in": "r²SCAN", "starting_structure": "a measured one from the Crystallography Open Database"}, "ground_state": {"method": "r²SCAN", "program": "our DFT code", "energy_above_hull_meV_per_atom": 0, "magnetic_order": "none"}, "notes_on_the_results": {"notes": ["VASP then ran HSE06 on three of the defect's structures and on the perfect cell, with the atoms held. Those are the states that were stable in r²SCAN or might become so, and the hybrid hasn't tested any other charge. The valence-band top is the perfect cell's highest level, moved by r²SCAN's step from its k-point to the true top, and the gap of 6.8 eV is HSE06's by our DFT code.", "As the Fermi level rises through the gap, the defect's charge goes from +1 to −1. (+1/−1) lies 4.56 eV above the valence-band top and 2.19 eV below the conduction-band bottom. It takes more than one electron at once (negative U), and there the charge 0 lies 0.46 eV higher.", "Counting from the valence-band top, the study from r²SCAN's energies, in the same gap, has (+1/−1) at 4.49 eV.", "At a charge of +1, it has 1 B at 1.91 Å and 3 Ca at 2.62 to 2.66 Å, where O had 1 B at 1.38 Å and 3 Ca at 2.34 to 2.43 Å. At a charge of −1, it has 4 Ca at 2.53 to 2.58 Å, 1 B at 2.61 Å and 4 O at 2.75 to 2.98 Å, where O had 1 B at 1.38 Å, 4 Ca at 2.34 to 2.72 Å and 4 O at 2.39 to 3.03 Å, and lies 0.6 Å off the site, and one B atom has moved 1.0 Å away from the defect's site.", "HSE06 often makes so wide a gap too narrow, by a few tenths of an eV or, in the widest, by over 2 eV, so levels may lie further from one edge or both than is given, and one just inside the true gap may be missed.", "The remaining notes are on the crystal's structure and ground state.", "Learned potentials relaxed some other structures of this formula and put them higher, and DFT didn't calculate them, so one may still be lower."], "on_the_method": {"known_error": "Twenty donors' levels were 0.13 eV from measured ones on average, but the eight deeper than 0.1 eV were 0.3 off and the worst 1.2."}}, "run_times": {"this_property": ["Our DFT code, r²SCAN single point (22 atoms, 50 k-points): 4 s on 4 vCPUs (AMD EPYC 9R45).", "Our DFT code, HSE06 single point with band energies (22 atoms, 3×3×3 k-mesh, bands at 1 k-point): 49 s on 16 vCPUs (AMD EPYC).", "Our DFT code, r²SCAN single point with band energies (22 atoms, 108 k-points, bands at 4 k-points): 10 s on 4 vCPUs (AMD EPYC).", "Our DFT code, r²SCAN DFPT Γ-point phonons, permittivity and Born charges with their ground state (22 atoms, 50 k-points, further k-points of its own for the field's response): 35 s on 16 vCPUs (AMD EPYC).", "pydefect, finite-size charge corrections, 11 runs: 2 to 4 s each on 4 vCPUs, summing to 32 s.", "Its runs, timed or not, include those on the perfect crystal, and the semilocal search for the defect's structures."]}}